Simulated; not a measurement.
{"formula": "Li6Te2S", "space_group": "I4/mmm", "property": "refractive index and optical absorption", "method": {"name": "r²SCAN by independent particles, moved to HSE06's gap, without excitons, local fields, phonons or spin–orbit coupling", "program": "dft", "known_error": "In our tests on 54 crystals with direct gaps over 1.2 eV, it missed the refractive index measured below the gap by 3% on average, while Abbe numbers were about a quarter too high, and absorption near the edge was often only half the measured."}, "notes": ["If p, d or f levels of Te form a band edge, spin–orbit coupling mixes them, which can brighten a weak or forbidden transition, though not one that parity forbids, and can shrink the spread between polarisations.", "The onsets share the error of HSE06's gap. In our tests on 150 semiconductors to which it gave 1 to 4 eV, HSE06 missed the measured gap by 0.3 eV on average, and was up to about 1 eV too narrow in ionic ones.", "The remaining notes are on the crystal's structure and ground state.", "The gap in r²SCAN is typically 20 to 30% too narrow, by our tests.", "With spin–orbit coupling a gap in r²SCAN is usually too narrow, so it needn't be nearer the real one than the gap without."], "caution": "Some of these results are doubtful; see the notes after them.", "structure": {"cell": {"a": 4.395, "c": 18.944}, "sites": [["Li", "4d", 0, 0.5, 0.25], ["Li", "8g", 0, 0.5, 0.0736], ["Te", "4e", 0, 0, 0.3384], ["S", "2a", 0, 0, 0]], "relaxed_in": "r²SCAN", "starting_structure": "a calculated one from the Alexandria database"}, "values": {"refractive_index_at_long_wavelengths": 2.12, "electronic_permittivity": 4.48, "refractive_index_at_589_nm": 2.21, "refractive_index_at_589_nm_by_polarisation": {"across c": 2.2, "along c": 2.23}, "birefringence_at_long_wavelengths": 0.024, "birefringence_at_589_nm": 0.03, "abbe_number": 17, "onset_of_direct_absorption_at_1_per_μm_eV": 3.77, "onset_above_band_gap_eV": 0.53, "onset_of_direct_absorption_at_10_per_μm_eV": 4.85, "direct_absorption_at_589_nm_per_μm": 0, "efficiency_of_an_ideal_solar_cell_0.5_μm_thick_by_direct_absorption_percent": 0.5}, "ground_state": {"method": "r²SCAN", "program": "dft", "energy_above_hull_meV_per_atom": 39, "magnetic_order": "none"}, "notes_on_the_results": {"notes": ["Every transition is moved up by 0.28 eV, which makes the least direct gap 3.46 eV, as in HSE06. The band gap in HSE06 is 3.24 eV, and without phonons nothing is absorbed between the two.", "The transition across r²SCAN's least direct gap, at Γ, is weak: its Kane energy 2|p|²/m is 0.42 eV, as a mean over polarisations (0.64 across c and 0.00 along c). That is summed over the 2 transitions within about 0.03 eV of the lowest. The first transition at that point whose mean Kane energy is 1 eV or more lies 0.27 eV higher.", "Direct absorption that is under 1 per μm, but can still matter in a thick piece, begins at the least direct gap of 3.46 eV.", "Some polarisation reaches 1 per μm at 3.71 eV, and at 4.09 eV all of them do, a spread of 0.38 eV. By axis, it is first reached at 4.09 eV across c and 3.71 eV along c.", "Up to 10 eV, the mean ε₂, smoothed by 0.1 eV, has a peak of 15 at 6.3 eV.", "Spin–orbit coupling, which is left out, narrows the least direct gap by 0.26 eV, and may move the onsets by as much."]}, "run_times": {"this_property": ["HSE06 single point with band energies (9 atoms, 64 k-points, bands at 3 k-points): 8 s on 16 vCPUs (Intel Xeon).", "r²SCAN single point with independent-particle optics (9 atoms, 100 k-points, 50-point k-mesh for the optics, 64 bands, k·p interpolation between the k-points): 40 s on 4 vCPUs (Intel Xeon).", "r²SCAN single point with independent-particle optics (9 atoms, 100 k-points, 1 k-point for the optics, 17 empty bands): 11 s on 4 vCPUs (Intel Xeon).", "Together these used 5.5 vCPU-minutes."]}}